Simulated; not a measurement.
{"formula": "RbNpSn2Br8", "space_group": "P2/m", "property": "Bader charges", "method": {"name": "r²SCAN+U (U = 1 eV on Np), with Bader's analysis of the density", "program": "our DFT code", "known_error": "In our tests on over 100 crystals, our DFT code's and VASP's mean charges of an element differed by 0.01 e in the median, and by about 0.3 e at most, in perchlorates, where our DFT code's match a calculation with all the electrons."}, "notes": ["Sites are numbered by element in the order of the structure's list, and are given only where an element's atoms differ by 0.05 e or more.", "A Bader charge is not an oxidation state: in a salt it's usually smaller, and in an alloy it also counts how the atoms share the space.", "Our own script averages the atoms' charges, and gives any maximum of the density on a bond between two like atoms of a non-metal or metalloid to those atoms.", "The values leave out spin–orbit coupling.", "The remaining notes are on the crystal's structure and ground state.", "The ground state's moments on neptunium are the spins alone, without the orbital moments that spin–orbit coupling brings. The real moments on neptunium, and their order, may be quite different, or they may vanish.", "With spin–orbit coupling a gap in r²SCAN+U is usually too narrow, so it needn't be nearer the real one than the gap without.", "r²SCAN+U can choose the wrong magnetic order, or give one to a crystal that really has none."], "caution": "The crystal's structure or ground state is in some doubt; see the notes after the results.", "values": {"mean_charges_e": {"Rb": 0.85, "Np": 2.0, "Sn": 1.24, "Br": -0.67}, "charges_of_unlike_sites_e": {"Br1": -0.63, "Br2": -0.67, "Br3": -0.68}, "mean_basin_volumes_Å3": {"Rb": 28.4, "Np": 22.5, "Sn": 25.2, "Br": 42.5}}, "structure": {"cell": {"a": 6.952, "b": 9.177, "c": 7.174, "beta": 91.19}, "sites": [["Rb", "1a", 0, 0, 0], ["Np", "1b", 0, 0.5, 0], ["Sn", "2l", 0.5, 0.246, 0.5], ["Br", "2m", 0.2704, 0, 0.6174], ["Br", "2n", 0.2406, 0.5, 0.6686], ["Br", "4o", 0.2584, 0.2797, 0.1538]], "relaxed_in": "r²SCAN+U (U = 1 eV on Np)", "starting_structure": "a calculated one from the Alexandria database"}, "ground_state": {"method": "r²SCAN+U", "program": "our DFT code", "energy_above_hull_meV_per_atom": 68, "magnetic_order": "ferromagnetic", "kind_of_order_is_decided_in_this_method": false}, "notes_on_the_results": {"notes": ["The basins leave out 4% of the cell, where the density is under 0.001 electrons per bohr³.", "The remaining notes are on the crystal's structure and ground state.", "The magnetic order is undecided, since the lowest states are too close to rank with confidence.", "The gap depends on the order: in r²SCAN+U and on the same k-points, another state, with opposed spins and no net moment, has a gap that is 0.13 eV wider."]}, "run_times": {"this_property": ["Our DFT code, r²SCAN+U single point with Bader charges (12 atoms, 96 k-points, spin-polarised): 65 s on 16 vCPUs (Intel Xeon)."]}}